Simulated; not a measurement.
{"formula": "ScRhAuZn", "space_group": "F-43m", "property": "Mössbauer parameters", "of": {"nucleus": "197Au"}, "method": {"name": "r²SCAN", "program": "dft", "known_error": "In our tests on ten salts, and no alloy, its splittings missed the measured ones by 0.4 mm/s on average, and by as much where they were small."}, "notes": ["The parameters are for atoms at rest. They are calculated with harder PAW data than usual. Velocities are for the γ ray of 77.3 keV.", "The line was fitted to shifts from −1.47 to +2.45 mm/s, so one outside that range may be further off.", "The values leave out spin–orbit coupling."], "values": {"sites": {"Au": {"isomer_shift_mm_per_s": null, "quadrupole_splitting_mm_per_s": 0}}}, "structure": {"cell": {"a": 6.351}, "sites": [["Sc", "4a", 0, 0, 0], ["Rh", "4c", 0.25, 0.25, 0.25], ["Au", "4d", 0.75, 0.75, 0.75], ["Zn", "4b", 0.5, 0.5, 0.5]], "relaxed_in": "r²SCAN", "starting_structure": "a calculated one from the Alexandria database"}, "ground_state": {"method": "r²SCAN", "program": "dft", "energy_above_hull_meV_per_atom": 116, "magnetic_order": "none"}, "notes_on_the_results": {"notes": ["At Au the isomer shift comes out as +4.16 mm/s.", "By Löwdin's projections, Au's d orbitals hold 9.62 electrons. These counts move charge from anions to cations, so they compare only between sites with like neighbours, and to about 0.03 electron.", "The isomer shift is against a source in Pt, from the density at the nucleus by a straight line that is fitted to the measured shifts of 12 sites. It misses those by nearly a fifth of their range, so the shift isn't given as a value."]}, "run_times": {"this_property": ["r²SCAN single point with electric field gradients, 2 runs (4 atoms, 800 eV cutoff): 54 s (18×18×18 k-mesh) and 99 s (25×25×25 k-mesh) on 4 vCPUs (Intel Xeon).", "r²SCAN single point (4 atoms, 15×15×15 k-mesh): 20 s on 4 vCPUs (Intel Xeon).", "Together these used 12 vCPU-minutes."]}}